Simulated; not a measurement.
{"what": "The least recoil energy that knocks O off a surface, as in sputtering and in the ion step of plasma atomic layer etching", "surface": "bare rutile TiO₂(110)", "kick": "It's given to the O atom, along the outward normal.", "series": "Other records change the material, its ending, the modifier, its coverage, the kicked atoms or the angle.", "method": "Born–Oppenheimer molecular dynamics in plane-wave PAW DFT, with r²SCAN in VASP, a cutoff of 400 eV and no dipole correction. It has Γ alone, Gaussian smearing of 0.08 eV, whose free energy it follows, and the PAW files H, O and Ti_pv.", "search": "The kicked atoms are given one common velocity, and the rest start still, at 0 K. Velocity Verlet moves them on VASP's forces, with no thermostat and a time step that keeps each move under about 0.1 Å. As bonds stretch, the electrons are solved again from spin-polarised starts, and a lower state is taken. A trial near the threshold then goes back to about where that state became the lower. The energy that it still gains is added to the outward motion of the kicked atoms and their ligands. A trial ends once the leading atom has turned back, or has come clear, with whatever it carries, by 2.5 Å more than the covalent radii's sum and at least 4 Å, or by 0.8 Å less once it's over the whole slab and pulled by under 0.2 eV/Å. One that does neither in 1.6 ps or 700 steps, or that nears the slab's next image, counts as not leaving. One that is clear counts as leaving if it has energy to spare. That is its kinetic energy along the normal, less the binding that remains and the numerical drift of the total energy, of which a hot molecule, or one with atoms that weren't kicked, is charged only its rise's share. The binding comes from the slab and the fragment calculated apart, each neutral and as it stands. Kicks are tried until one that takes it off and one that doesn't lie within 6%. That assumes that a stronger kick never does less, which can fail where the atom runs into others or can take them with it. Where that seemed likely, a weaker kick was tried too.", "limits": "This is one site and one direction, and counts only the first flight. What leaves is taken to be neutral, and the electrons stay in their lowest state that was found. Their total spin is free to change, which a real flight may be too quick for, and would then cost more. There are no vibrations, which would spread the threshold, and no spin–orbit coupling, which would lower it for a heavy open-shell atom. It isn't the ion energy at which sputtering begins, since an ion passes on only part of its energy, and that has to be turned outwards.", "check_against_measurements": "Three thresholds in r²SCAN were checked against electron-beam damage. A threshold's largest part is the energy to free an atom, which was checked by 24 elements' cohesive energies, without zero-point or spin–orbit terms. In r²SCAN those are a mean of 0.36 eV (6%) off, and the differences between elements 0.51 eV (25%), of which 94% have the right sign. The three thresholds meet the marks that were set beforehand, and those differences miss theirs, of 20%. Neither check has a surface of this sort, so it's unchecked.", "slab": "Ti₃₆H₁₂O₇₈, over 115 Å². The slab was cut from the bulk crystal, with 3 trilayers, of which the lowest is held. Its back has split water, which stands in for the crystal below. Binding on this face swings with the number of layers. On the bare slab, split water is bound about 0.1 eV (8%) more strongly than the mean for six and seven layers, and NH₃ within 2% of it. The slab's highest filled level lies in its lower half, about 0.3 eV inside the upper half's gap. Its lattice is r²SCAN+rVV10's, from our DFT code. Its free atoms were relaxed in r²SCAN in VASP, to a largest force of 0.03 eV/Å.", "threshold_in_r²SCAN": {"eV": 8.65, "between_eV": [8.427, 8.89], "found": "where the spare energy vanishes, by interpolation", "the_O_leaves_just_above_it_as": "O", "ratio_to_the_frozen_removal_energy": 1.06}, "the_kicked_atoms": {"about": "In r²SCAN, before the kick. Bonds are judged by distance, up to 1.25 times the covalent radii's sum, but none is counted between a compound's cations, and only one for an H on a non-metal. Bader's charges scatter by about 0.1 e between like atoms.", "kicked_mass_Da": 16.0, "depth_of_the_O_under_the_highest_atom_Å": 0.0, "bonds_to_the_rest_Å": {"O–Ti": [1.82, 1.83]}, "Bader_charges_e": {"the_kicked_O": -1.0, "mean_of_the_atoms_that_hold_it": {"Ti": 2.25}}, "the_slab's_gap_on_these_k_points_eV": 2.19}, "frozen_removal_energy": {"about": "The energy to take the kicked atoms far away with every atom frozen, theirs and the slab's, as single points on the r²SCAN structure. The slab and the free atoms are each neutral, and each the lowest that a few starting spins led to. The other methods start from r²SCAN's electronic states, and only rVV10 has long-range dispersion. Nothing relaxes, so it's more than a desorption energy.", "eV": {"r²SCAN": 8.17, "r²SCAN+rVV10": 8.27, "PBEsol": 8.54, "RPBE": 7.58, "HSE06": 8.02}, "the_methods": "agree that it costs energy", "spread_eV": 0.97, "spread_%_of_r²SCAN's": 11.8, "moments_in_r²SCAN_μB": {"free O": 2, "the slab that is left": 0.27}}, "trials_in_r²SCAN": [{"kick_eV": 8.427, "outcome": "O comes clear, but would fall back", "after_fs": 78, "steps_calculated": 43, "highest_rise_Å": 2.61, "kinetic_energy_along_the_normal_eV": 0.05, "binding_that_remains_eV": 0.22, "spare_eV": -0.17, "gained_by_changes_of_spin_state_eV": 0.04, "drift_of_the_total_energy_%_of_the_kick": 0.1}, {"kick_eV": 8.89, "outcome": "O leaves", "after_fs": 63, "steps_calculated": 40, "highest_rise_Å": 2.92, "kinetic_energy_along_the_normal_eV": 0.47, "spare_eV": 0.19, "drift_of_the_total_energy_%_of_the_kick": -0.2}, {"kick_eV": 11.74, "outcome": "O leaves", "after_fs": 40, "steps_calculated": 40, "highest_rise_Å": 3.21, "kinetic_energy_along_the_normal_eV": 3.47, "binding_that_remains_eV": 0.22, "spare_eV": 3.27, "drift_of_the_total_energy_%_of_the_kick": -0.2}], "the_slowest_flight_that_left": {"about": "In r²SCAN, after the kick of 8.89 eV. The rise, the kinetic energy and the pull are along the normal, for the centre of mass of the kicked atoms with any ligands that hung on them, less any that have broken away. Their moment is that within the PAW spheres, which hold only part of it.", "columns": ["fs", "rise_Å", "kinetic_energy_eV", "the_cell's_potential_energy_eV", "pull_back_eV_per_Å", "moment_μB"], "rows": [[5.4, 0.54, 6.92, 1.98, 5.98, 0.0], [12.06, 1.06, 3.75, 5.0, 4.95, 0.64], [21.29, 1.59, 1.99, 6.66, 2.52, 0.96], [31.62, 2.02, 1.12, 7.45, 1.46, 1.22], [48.28, 2.54, 0.61, 7.64, 0.59, 1.34]], "hardest_pull_eV_per_Å": 6.32, "at_a_rise_of_Å": 0.71, "as_O_comes_clear": {"angle_from_the_normal_deg": 1, "kinetic_energy_of_its_sideways_motion_eV": 0.0, "kinetic_energy_of_the_slab_eV": 1.04, "largest_move_of_an_atom_of_the_slab_Å": 0.29}}, "least_energy_of_a_particle_that_could_give_the_kick": {"about": "By the kinematics of one elastic head-on collision, from the r²SCAN threshold. They hold only for one direct hit from behind the atom, as by an electron that has crossed a thin foil, and aren't thresholds for a plasma's ions.", "an_ion_eV": {"He": 13.5, "Ne": 8.77, "Ar": 10.6, "Kr": 16.1, "Xe": 22.3}, "an_electron_keV": 59.6}, "tests_of_the_method": {"The frozen removal energy in r²SCAN on a shifted 2×2 mesh": {"eV": 8.26, "difference_eV": 0.08, "difference_%": 1.0}}, "structure": {"about": "In Å, with atoms counted from 0.", "cell": [[10.972, 0.0, 0.0], [3.312, 10.46, 0.0], [0.0, 0.0, 24.1]], "symbols": ["O", "O", "O", "O", "O", "O", "H", "H", "H", "H", "H", "H", "H", "H", "H", "H", "H", "H", "O", "O", "O", "O", "O", "O", "Ti", "Ti", "Ti", "Ti", "Ti", "Ti", "Ti", "Ti", "Ti", "Ti", "Ti", "Ti", "O", "O", "O", "O", "O", "O", "O", "O", "O", "O", "O", "O", "O", "O", "O", "O", "O", "O", "O", "O", "O", "O", "O", "O", "Ti", "Ti", "Ti", "Ti", "Ti", "Ti", "Ti", "Ti", "Ti", "Ti", "Ti", "Ti", "O", "O", "O", "O", "O", "O", "O", "O", "O", "O", "O", "O", "O", "O", "O", "O", "O", "O", "O", "O", "O", "O", "O", "O", "Ti", "Ti", "Ti", "Ti", "Ti", "Ti", "Ti", "Ti", "Ti", "Ti", "Ti", "Ti", "O", "O", "O", "O", "O", "O", "O", "O", "O", "O", "O", "O", "O", "O", "O", "O", "O", "O"], "positions": [[3.415, 10.298, 2.391], [2.484, 1.582, 2.391], [4.865, 3.325, 2.391], [7.245, 5.068, 2.391], [9.626, 6.812, 2.391], [12.007, 8.555, 2.391], [0.693, 0.504, 2.0], [3.074, 2.247, 2.0], [5.455, 3.991, 2.0], [7.835, 5.734, 2.0], [10.216, 7.477, 2.0], [12.597, 9.221, 2.0], [8.581, 3.255, 2.433], [10.962, 4.998, 2.433], [2.371, 6.741, 2.433], [4.751, 8.485, 2.433], [7.132, 10.228, 2.433], [6.201, 1.511, 2.433], [9.057, 2.615, 3.001], [11.438, 4.358, 3.001], [2.846, 6.102, 3.001], [5.227, 7.845, 3.001], [7.608, 9.588, 3.001], [6.676, 0.872, 3.001], [0.0, 0.0, 4.27], [2.381, 1.743, 4.27], [4.761, 3.487, 4.27], [7.142, 5.23, 4.27], [9.523, 6.973, 4.27], [11.903, 8.717, 4.27], [10.247, 3.487, 4.27], [1.656, 5.23, 4.27], [4.037, 6.973, 4.27], [6.417, 8.717, 4.27], [5.486, 0.0, 4.27], [7.867, 1.743, 4.27], [11.413, 1.895, 4.27], [2.822, 3.639, 4.27], [5.202, 5.382, 4.27], [7.583, 7.125, 4.27], [9.964, 8.869, 4.27], [9.032, 0.152, 4.27], [9.082, 5.078, 4.27], [11.463, 6.821, 4.27], [2.871, 8.565, 4.27], [5.252, 10.308, 4.27], [4.321, 1.591, 4.27], [6.701, 3.335, 4.27], [9.057, 2.615, 5.538], [11.438, 4.358, 5.538], [2.846, 6.102, 5.538], [5.227, 7.845, 5.538], [7.608, 9.588, 5.538], [6.676, 0.872, 5.538], [3.334, 10.45, 6.318], [2.403, 1.734, 6.318], [4.783, 3.477, 6.318], [7.164, 5.221, 6.318], [9.545, 6.964, 6.318], [11.926, 8.707, 6.318], [9.095, 2.578, 7.694], [11.476, 4.321, 7.694], [2.885, 6.064, 7.695], [5.265, 7.808, 7.695], [7.646, 9.551, 7.694], [6.714, 0.834, 7.694], [1.24, 0.83, 7.487], [3.621, 2.574, 7.487], [6.001, 4.317, 7.487], [8.382, 6.061, 7.487], [10.763, 7.804, 7.487], [13.143, 9.547, 7.487], [9.503, 4.515, 7.575], [11.884, 6.258, 7.575], [3.292, 8.001, 7.575], [5.673, 9.744, 7.575], [4.741, 1.028, 7.575], [7.122, 2.771, 7.575], [11.025, 2.436, 7.566], [2.434, 4.18, 7.566], [4.814, 5.923, 7.566], [7.195, 7.666, 7.566], [9.576, 9.41, 7.566], [8.644, 0.693, 7.566], [3.329, 10.453, 8.869], [2.398, 1.736, 8.869], [4.779, 3.479, 8.869], [7.16, 5.223, 8.869], [9.54, 6.966, 8.869], [11.921, 8.709, 8.869], [9.077, 2.597, 9.55], [11.457, 4.341, 9.55], [2.866, 6.084, 9.55], [5.247, 7.828, 9.55], [7.628, 9.571, 9.55], [6.696, 0.854, 9.55], [3.332, 10.447, 10.675], [2.401, 1.73, 10.675], [4.782, 3.473, 10.675], [7.162, 5.217, 10.675], [9.543, 6.96, 10.675], [11.924, 8.704, 10.675], [10.266, 3.472, 11.038], [1.675, 5.216, 11.038], [4.056, 6.959, 11.038], [6.436, 8.702, 11.038], [8.817, 10.446, 11.038], [7.885, 1.729, 11.038], [11.461, 1.841, 11.005], [2.87, 3.584, 11.005], [5.251, 5.328, 11.005], [7.631, 7.071, 11.005], [10.012, 8.814, 11.005], [9.081, 0.098, 11.006], [9.071, 5.106, 10.999], [11.451, 6.849, 10.999], [2.86, 8.593, 10.999], [5.241, 10.336, 10.999], [4.309, 1.619, 10.999], [6.69, 3.363, 10.999], [9.073, 2.604, 12.113], [11.454, 4.347, 12.113], [2.863, 6.091, 12.113], [5.244, 7.834, 12.113], [7.624, 9.578, 12.113], [6.693, 0.861, 12.113]], "held_atoms": [0, 1, 2, 3, 4, 5, 6, 7, 8, 9, 10, 11, 12, 13, 14, 15, 16, 17, 18, 19, 20, 21, 22, 23, 24, 25, 26, 27, 28, 29, 30, 31, 32, 33, 34, 35, 36, 37, 38, 39, 40, 41, 42, 43, 44, 45, 46, 47, 48, 49, 50, 51, 52, 53], "kicked_atoms": [120], "direction_of_the_kick": [0, 0, 1], "moves_of_over_0.2_Å_by_the_end_of_the_trial_at_8.89_eV": {"O 90": [0.0, 0.0, 0.29], "Ti 102": [0.17, 0.13, 0.01], "Ti 107": [-0.17, -0.13, 0.0], "O 108": [-0.02, -0.02, 0.21], "O 113": [0.02, 0.02, 0.21], "O 114": [-0.02, -0.02, 0.21], "O 119": [0.03, 0.01, 0.21], "O 120": [-0.01, 0.0, 2.92]}}, "run_times": ["r²SCAN relaxation in VASP (126 atoms): 851 s on 32 vCPUs (AMD EPYC).", "single point in VASP (r²SCAN), 7 runs (125 to 126 atoms): 134 to 1,597 s each on 32 vCPUs (AMD EPYC).", "single points of a free atom or molecule in VASP, in several spin states (r²SCAN) (1 atoms): 37 s on 16 vCPUs (AMD EPYC).", "a leg of a r²SCAN trajectory in VASP, 10 runs (126 atoms): 2,347 to 5,315 s each on 32 vCPUs (AMD EPYC, Intel Xeon).", "single points in VASP (r²SCAN, r²SCAN+rVV10, PBEsol, RPBE), 2 runs (125 to 126 atoms): 203 to 852 s each on 32 vCPUs (AMD EPYC, Intel Xeon).", "single points of a free atom or molecule in VASP, in several spin states (r²SCAN, r²SCAN+rVV10, PBEsol, RPBE) (1 atoms): 45 s on 16 vCPUs (AMD EPYC).", "r²SCAN single point in VASP, with Bader's charges by critic2 (126 atoms): 179 s on 32 vCPUs (AMD EPYC).", "single points in VASP (r²SCAN, HSE06), 2 runs (125 to 126 atoms): 1,381 to 3,208 s each on 32 vCPUs (AMD EPYC).", "single points of a free atom or molecule in VASP, in several spin states (r²SCAN, HSE06) (1 atoms): 55 s on 16 vCPUs (AMD EPYC)."]}